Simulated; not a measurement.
{"formula": "C7H3N2NaO6", "space_group": "P3_121", "property": "large polarons", "method": {"name": "r²SCAN+rVV10, by Fröhlich's model and Feynman's solution of it, from the band masses, the Born charges and the vibrations at Γ, with the response to a field in r²SCAN", "program": "dft", "known_error": "In our tests on six simple semiconductors and halides, the electrons' coupling lay within 20% of the value that follows from measurements in five (listed by Devreese, arXiv:cond-mat/0004497) and was half of it in CuCl (whose measured phonon we took from memory), and holes, edges of d or f bands and compounds of Pb, Bi or Po weren't tested."}, "notes": ["Masses are in electron masses, at the polar phonons' energy from each band edge, and α is the Fröhlich coupling. The model leaves out short-range forces, which can trap a carrier whatever its α.", "Here k is in the reciprocal vectors of the cell that is given.", "The remaining notes are on the crystal's structure and ground state.", "The gap in r²SCAN+rVV10 is typically 20 to 30% too narrow, by our tests."], "structure": {"cell": {"a": 10.642, "c": 6.269}, "sites": [["Na", "3a", 0.1285, 0, "1/3"], ["C", "3b", 0.2, 0, "5/6"], ["C", "3b", 0.3421, 0, "5/6"], ["C", "3b", 0.6066, 0, "5/6"], ["C", "6c", 0.0723, 0.574, 0.3212], ["C", "6c", 0.0732, 0.4443, 0.325], ["O", "6c", 0.0667, 0.1801, 0.316], ["O", "6c", 0.1664, 0.8034, 0.4636], ["O", "6c", 0.1914, 0.6442, 0.6445], ["N", "6c", 0.1491, 0.6813, 0.4882], ["H", "3b", 0.708, 0, "5/6"], ["H", "6c", 0.1307, 0.4228, 0.4488]], "relaxed_in": "r²SCAN+rVV10", "starting_structure": "a measured one from the Crystallography Open Database"}, "values": {"electron_frohlich_coupling": 5.43, "electron_polaron_binding_meV": 251, "electron_polaron_mass_m_e": null, "hole_frohlich_coupling": null, "hole_polaron_binding_meV": null, "hole_polaron_mass_m_e": null, "mean_longitudinal_polar_phonon_meV": 43}, "ground_state": {"method": "r²SCAN+rVV10", "program": "dft", "energy_above_hull_meV_per_atom": 509, "magnetic_order": "none"}, "notes_on_the_results": {"notes": ["ε∞ is 2.80 and ε₀ is 3.93, and 1/ε∞ − 1/ε₀, as a mean over directions, is 0.103. The longitudinal polar modes that screen most lie between 17 and 175 meV. One mean stands for them only roughly.", "Electrons, at a point near k = (0, 0, 0.1): the conductivity mass is 8.5, and α uses ⟨√m⟩² = 7.1, over 2 bands. Summed over the polar modes, α is 5.43, and with a mean phonon of 43 meV the length √(ħ/2mω) is 3.6 Å. The polaron is bound by 251 meV, and its mass is 44. With the band's anisotropy, the coupling adds to the polaron's mass, to first order, as α = 5.74 would in a round band. The bands' mixing, which is left out, would make the polaron heavier. By direction and band, the masses run from about 2.9 to 16 or more, so one mass stands for them only roughly. The polaron's mass counts as no value, since at so strong a coupling it rises steeply with any error in α, and the carrier may trap itself. At M the conduction bands are within 0.03 eV of this edge, which a parabola with that conductivity mass wouldn't be, so the electrons' values are rough.", "Holes, at M: by our interpolation, one of their bands is flat, or curves the other way, in some direction, so no mass is given, and the model isn't applied.", "Each band within 0.12 eV of an edge is calculated out to 0.4 Å⁻¹ from it, and interpolated smoothly between the calculated directions. The conductivity mass is from the carriers' mean squared speed in those bands, by Boltzmann's weights. Their kT is set to two fifths of the phonons' energy, so that a parabolic band's current would be carried at that energy.", "For the coupling and the range of masses, a band is taken as a parabola in each direction, which understates α and the polaron's mass where it flattens further out. Where it doesn't reach the phonons' energy, the parabola is fitted where it comes nearest to that, and is rough. In the coupling, a split-off band counts by its Boltzmann factor at 300 K, or is left out if it's over 0.04 eV away and flat in some direction. A polaron's mass is the conductivity mass times the factor that Feynman's whole solution gives for the ellipsoid that best fits its band."]}, "run_times": {"this_property": ["r²SCAN+rVV10 finite-difference Γ-point phonons with their ground state (57 atoms, 36 k-points): 21 min on 16 vCPUs (Intel Xeon).", "r²SCAN DFPT permittivity and Born charges with their ground state (57 atoms, 36 k-points, further k-points of its own for the field's response): 30 s on 16 vCPUs (Intel Xeon).", "r²SCAN+rVV10 single point with band energies, 3 runs (57 atoms, 18 k-points): from 13 s (bands at 1 k-point) to 1.8 min (bands at 98 k-points) on 16 vCPUs (Intel Xeon), summing to 3.0 min.", "Together these used 6.5 vCPU-hours."]}}